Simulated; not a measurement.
{"property": "capture of carriers at a defect's level", "host": "wurtzite ZnO", "formula": "ZnO", "space_group": "P6_3mc", "defect": "In on a site of Zn next to a vacancy of O", "symbol": "In_Zn–v_O", "level": "(+3/+2)", "method": "Every value is calculated by DFT, and not measured, in our plane-wave PAW DFT code. Each is under its method's name: the screened hybrid HSE06; DD-r²SCAN, which is r²SCAN with a share of 1/ε∞ = 0.229 of unscreened exact exchange; the middle-range hybrid HISS; or plain r²SCAN, whose gap is too narrow. The cell has 140 sites, on r²SCAN's lattice, with one mean-value k-point and smooth cutoffs centred on 510 eV (HSE06 and HISS) and 540 eV (DD-r²SCAN and r²SCAN). Each charge's start came from a search of many sites, shapes and spins in r²SCAN and HSE06, on an earlier build. HSE06 relaxed those starts. To find two states that a downhill path joins, one charge's structure is then given the other charge and relaxed. Each method relaxed both states at those spins, and followed each along the line through the minima, with closed shells kept unpolarised. Lower electronic states were searched for at both minima's structures, and not at the other points. The points take a looser SCF tolerance than the default, which moved a test's energy by under 0.2 meV. Where the carrier leaves its orbital on the defect, the difference of the two curves is extended as a straight line. Levels have Kumagai and Oba's correction (Phys. Rev. B 89, 195205), and count from that method's own band edges. The ions beyond the cell are added, as a second vibration that a point charge displaces, to the relaxation energies, Huang–Rhys factors, light, barriers and cross-sections. Cross-sections follow Alkauskas, Yan and Van de Walle (Phys. Rev. B 90, 075202), on each method's anharmonic curves. All take HSE06's electron–phonon coupling with the bands within 26 meV of the edge, uncorrected for the cell's charge, and a point charge's Sommerfeld factor at HSE06's harmonic mean mass. That analysis is by our own code. There is no spin–orbit coupling, dispersion term, vibrational entropy or narrowing of the gap by vibrations.", "lab_check": {"result": "This kind missed most of the marks that were set before it was compared with measurements. Only its levels passed. The figures are HSE06's, mostly for Si, Ge and GaN, and no gate oxide or silicon nitride was checked.", "levels": "Passed in HSE06 and DD-r²SCAN, and missed in the other two. 55 of 57 were found, and missed by 0.13 eV on average (10% of the gap), and by up to 0.67. DD-r²SCAN's missed by 0.13, HISS's by 0.18 and r²SCAN's by 0.28. Differences within a host missed by 0.14 eV, which is 90% of their mean size, though those over 0.2 eV had the right sign in 93% of pairs. The only three in oxides (Ga₂O₃ and ZnO) were all about 0.4 eV too shallow (34 to 71% of their depth). HSE06's gaps of GaN and AlN are 8% too narrow, and the other hybrids' 5 to 16% too wide. Oxides' gaps may be further off.", "relaxation_energies": "Missed. 20 were too large by 0.17 eV on average (53% of the measured mean), as an offset and not a factor, and the other hybrids' were larger still. In GaN about 0.07 eV of that comes from how the measured ones are defined. Changes within a host were good to 28%, and those over 0.1 eV had the right sign in 96% of pairs. Ten phonon energies were 37% too low, largely as they leave out the ions beyond the cell.", "light": "Missed. All 16 energies were too low, by 0.45 eV on average (17%; DD-r²SCAN's missed by 12% and HISS's by 11%) and by up to 1.3 in ZnO, though changes over 0.2 eV within a host all had the right sign. Ten widths in GaN were within 11% on average, but their order was unreliable.", "cross_sections": "Missed badly. 30 of 44 got a value. The 16 that release under three times their relaxation energy were off by a median factor of 10, and by up to 10⁵. The other 14 were off by a median factor of about 6,000, and by up to 10¹⁰ or more, nearly all too low, as were all 7 at attractive centres.", "barriers": "Missed. The cross-sections' own had a value for only 11, which missed by 0.02 eV on average, or as much as their size. Of the 16 classical barriers on the curves, 8 were under 0.1 eV, and the rest were 0.12 to 2.3 eV. So a high barrier or a small cross-section here doesn't show that the real capture is slow."}, "known_error": "A random sample, of 69 levels of 25 defects, was repeated in HSE06 in a cell about twice as large, at one k-point. In gaps over 2 eV the levels moved by 0.3% of the gap on average, the relaxation energies by 1.5% of their mean and the barriers by 5% of theirs. In narrower gaps those were 1.3%, 7% and 27%, the last mostly in a few cases. Cross-sections typically moved under twofold, but at worst by over 10⁵ (in Ge). By the later, fuller set of those repeats, about one in nine distances between the minima, and one in seven Huang–Rhys factors, moved by 10% or more. Searching 26 crossings in all coordinates changed their barriers by about 20% of their mean, and lowered 5 by over 0.1 eV. In a small cell, VASP's HSE06 repeated 172 sums of the two relaxation energies to 0.3% of their mean in the wider gaps, and to 0.5% in the narrower. In one more it ended in another electronic state, and was 55% higher. A barrier that rests on an extended curve is rough. Searching 61 defects again, with three times the random moves, found a lower state at 7 of their 183 stable charges (4%).", "definitions": "Q is the mass-weighted distance along the straight line from the higher charge's minimum (x = 0) to the lower's (x = 1). A charge's relaxation energy is its energy at the other's structure above its own minimum. Its phonon energy is from the cell's curvature along Q about that minimum, and its Huang–Rhys factor counts the phonons in its relaxation. A barrier on the curves is the least classical energy at which the two states meet, with the carrier at its band's edge. Tunnelling or a crossing off the line can make a real activation energy far lower, and a repulsive centre's field adds to it. Marcus's is (released − λ)²/4λ, for the mean relaxation energy λ, where the two are within twofold. A capture is inverted if it releases more than the final charge's relaxation energy. Light's energies are vertical ones, between the level and that band's edge. They're given where they lie in the gap and both charges keep the carrier on the defect, and don't show that it glows. A width is at half height, for a Gaussian. It takes one vibration along the line for all those in the cell, and so is narrower than they would give wherever soft and stiff ones both take part. A cross-section is for direct capture by many phonons alone, into one final structure, and is the coefficient over √(3kT/m), with the density-of-states mass. It leaves out capture through excited or hydrogen-like states, other vibrations, Auger capture and light, so a real one can be far larger. The carrier is taken to be in its band, though many oxides trap holes by themselves. A host's atom between the sites, with an empty site beside it, has sometimes just swung aside by about 1 Å, with its bonds whole. A small v is a vacancy.", "notes_with_values_in_HSE06_unless_they_name_another_method": ["Some of these results are doubtful; see the notes after them."], "band_gap_eV": {"HSE06": 2.54, "DD-r²SCAN": 3.35, "HISS": 3.46, "r²SCAN": 1.26}, "level_above_valence_band_eV": {"HSE06": 0.48, "DD-r²SCAN": 0.89, "HISS": 1.01, "r²SCAN": -0.44}, "distance_between_the_minima_u½Å": {"HSE06": 8.04, "DD-r²SCAN": 8.32, "HISS": 8.14, "r²SCAN": 7.33}, "longest_move_of_an_atom_Å": {"HSE06": 0.67, "DD-r²SCAN": 0.7, "HISS": 0.69, "r²SCAN": 0.59}, "part_of_each_relaxation_energy_from_ions_beyond_the_cell_eV": 0.21, "states": [{"charge": 3, "net_spin_μB": 0, "structure_in_HSE06": "One In lies 0.46 Å from a 4-fold site of Zn, with 3 O at 1.98 to 2.00 Å. A 4-fold site of O is empty, 2.43 Å from the In.", "relaxation_energy_eV": {"HSE06": 1.0, "DD-r²SCAN": 1.06, "HISS": 1.18, "r²SCAN": 0.64}, "phonon_energy_meV": {"HSE06": 10, "DD-r²SCAN": 10, "HISS": 10, "r²SCAN": 9}, "Huang_Rhys_factor": {"HSE06": 83.0, "DD-r²SCAN": 91.0, "HISS": 96.0, "r²SCAN": 51.0}}, {"charge": 2, "net_spin_μB": 1, "structure_in_HSE06": "One In lies on a 4-fold site of Zn, with 3 O at 2.07 to 2.08 Å. A 4-fold site of O is empty, 1.74 Å from the In.", "relaxation_energy_eV": {"HSE06": 1.37, "DD-r²SCAN": 1.47, "HISS": 1.56, "r²SCAN": 1.11}, "phonon_energy_meV": {"HSE06": 15, "DD-r²SCAN": 16, "HISS": 16, "r²SCAN": 14}, "Huang_Rhys_factor": {"HSE06": 79.0, "DD-r²SCAN": 84.0, "HISS": 86.0, "r²SCAN": 68.0}}], "electron_capture": {"reaction": "In_Zn–v_O(+3) + e⁻ → In_Zn–v_O(+2)", "centre": "attractive", "energy_released_eV": {"HSE06": 2.06, "DD-r²SCAN": 2.46, "HISS": 2.45, "r²SCAN": 1.69}, "barrier_rests_on_an_extended_curve_in": "HSE06, DD-r²SCAN, HISS and r²SCAN", "barrier_on_the_curves_eV": {"r²SCAN": 0.09}, "Marcus's_barrier_eV": {"HSE06": 0.17, "DD-r²SCAN": 0.28, "HISS": 0.21, "r²SCAN": 0.19}, "emitted_light_eV": {"HSE06": 0.7, "DD-r²SCAN": 0.99, "HISS": 0.89, "r²SCAN": 0.59}, "its_width_at_0_K_eV": {"HSE06": 0.35, "DD-r²SCAN": 0.36, "HISS": 0.37, "r²SCAN": 0.35}, "doubts_on_the_cross_section": "A value over 1.7e-13 cm² passes what s-wave scattering allows at 300 K, so it only shows that the capture is very fast.", "direct_multiphonon_cross_section_at_300_K_cm²": {"HSE06": 2e-13, "DD-r²SCAN": 7.2e-15, "HISS": 4.1e-14, "r²SCAN": 5.8e-13}, "its_range_among_the_hybrids_in_decades": 1.4, "in_HSE06": {"coupling_eV_per_u½Å": 0.065, "coupling_taken_at": "In_Zn–v_O(+2)", "Sommerfeld_factor_at_300_K": 27.0, "coefficient_at_300_K_cm³_per_s": 4.6e-06, "cross_section_cm²": {"150 K": 7e-14, "450 K": 3.5e-13}, "its_activation_energy_near_300_K_eV": 0.04}}, "hole_capture": {"reaction": "In_Zn–v_O(+2) + h⁺ → In_Zn–v_O(+3)", "centre": "repulsive", "energy_released_eV": {"HSE06": 0.48, "DD-r²SCAN": 0.89, "HISS": 1.01, "r²SCAN": -0.44}, "barrier_on_the_curves_eV": {"DD-r²SCAN": 0.01, "HISS": 0.01}, "Marcus's_barrier_eV": {"HSE06": 0.1, "DD-r²SCAN": 0.03, "HISS": 0.02, "r²SCAN": 0.49}, "absorbed_light_that_frees_the_carrier_eV": {"HSE06": 1.84, "DD-r²SCAN": 2.36, "HISS": 2.57, "r²SCAN": 0.67}, "doubts_on_the_cross_section": "A point charge overstates the repulsion of so heavy or weakly screened a carrier.", "direct_multiphonon_cross_section_at_300_K_cm²": {"HSE06": 4.1e-22, "r²SCAN": "under 1e-24"}, "in_HSE06": {"coupling_eV_per_u½Å": 0.014, "coupling_taken_at": "In_Zn–v_O(+2)", "Sommerfeld_factor_at_300_K": 7.1e-06, "coefficient_at_300_K_cm³_per_s": 3.6e-15, "cross_section_cm²": {"150 K": 1.1e-24, "450 K": 5.3e-21}, "its_activation_energy_near_300_K_eV": 0.18}}, "agreement_between_methods": {"the_level_lies": {"in the gap's lower half": "HSE06, DD-r²SCAN and HISS", "outside the gap": "r²SCAN"}, "the_lower_barrier_on_the_curves_is": {"neither, within 0.05 eV or both too high": "HSE06", "the hole's": "DD-r²SCAN and HISS", "the electron's": "r²SCAN"}, "the_electron's_capture_is": {"inverted": "HSE06, DD-r²SCAN, HISS and r²SCAN"}, "the_hole's_capture_is": {"not inverted": "HSE06, DD-r²SCAN, HISS and r²SCAN"}, "range_of_λ_among_the_hybrids_as_percent_of_its_mean": 15}, "atoms_in_HSE06": {"orbital_that_takes_the_carrier": "By Löwdin's projections at x = 0.5 and one k-point, which can make like atoms differ, it has 46% on In1 (mostly p), 6% on O3 (mostly p), 5% on O2 (mostly p) and 5% on O1 (mostly p), and 5% on the half of the atoms that is furthest from the defect.", "bonds_and_near_distances_that_change_most_Å_from_+3_to_+2": ["Zn2–In1 4.033 → 3.336", "In1–Zn1 4.010 → 3.327", "Zn3–In1 3.998 → 3.362", "O1–In1 1.981 → 2.067", "O3–In1 1.998 → 2.084", "O2–In1 1.981 → 2.067", "Zn5–O1 2.079 → 2.016", "Zn4–O2 2.077 → 2.016", "Zn6–O3 2.067 → 2.013"], "shortest_distances_between_a_vacancy's_neighbours_Å": ["In–Zn 4.01 → 3.33 (3.24 in the perfect crystal)", "Zn–In 4.00 → 3.36 (3.21 in the perfect crystal)", "Zn–In 4.03 → 3.34 (3.24 in the perfect crystal)", "Zn–Zn 4.04 → 3.76 (3.24 in the perfect crystal)", "Zn–Zn 4.03 → 3.79 (3.21 in the perfect crystal)", "Zn–Zn 4.04 → 3.80 (3.21 in the perfect crystal)"], "columns": "atom | place at x = 0, in Å from the defect's middle | move to x = 1, in Å | moments at x = 0 and 1, in μB | Bader charges likewise", "nearest_atoms": ["In1 | 1.00 -0.58 0.36 | -0.55 0.33 -0.19 | 0.00 0.38 | 1.79 1.34", "O1 | 0.60 -2.36 -0.42 | 0.01 0.11 0.04 | 0.00 0.05 | -1.25 -1.28", "O2 | 2.33 0.66 -0.41 | -0.09 -0.06 0.04 | 0.00 0.05 | -1.25 -1.28", "O3 | 0.60 -0.35 2.30 | 0.00 0.00 -0.06 | 0.00 0.06 | -1.26 -1.28", "Zn1 | -3.01 -0.59 0.41 | 0.14 0.07 -0.04 | 0.00 0.07 | 1.25 1.21", "Zn2 | -1.00 2.92 0.42 | 0.02 -0.17 -0.04 | 0.00 0.07 | 1.25 1.21", "Zn3 | -1.01 0.59 -2.89 | 0.01 -0.01 0.14 | 0.00 0.05 | 1.26 1.23", "Zn4 | 4.02 -0.35 0.26 | -0.13 -0.02 0.01 | 0.00 0.01 | 1.30 1.31", "Zn5 | 2.32 -3.31 0.26 | -0.05 0.13 0.02 | 0.00 0.01 | 1.30 1.31", "Zn6 | 0.59 -2.31 2.97 | 0.03 0.05 -0.07 | 0.00 0.00 | 1.31 1.31"]}, "curves_in_HSE06": {"columns": "x | Q in u½Å | the cell's energy in eV above its own minimum, of In_Zn–v_O(+3) | of In_Zn–v_O(+2). Brackets mark a point that the curve leaves out, as one charge's electrons are changing their state there or before it, and a dash one that wasn't obtained.", "points": ["-1.52 | -12.20 | 2.627 | –", "-1.18 | -9.45 | 1.434 | –", "-0.83 | -6.69 | 0.649 | (2.263)", "-0.44 | -3.52 | 0.159 | (1.721)", "0.00 | 0.00 | 0.000 | 1.157", "0.17 | 1.34 | 0.020 | 0.892", "0.33 | 2.68 | 0.081 | 0.626", "0.50 | 4.02 | 0.184 | 0.381", "0.67 | 5.36 | 0.333 | 0.181", "0.83 | 6.70 | 0.533 | 0.048", "1.00 | 8.04 | 0.787 | 0.000", "1.29 | 10.36 | 1.365 | 0.160", "1.56 | 12.50 | (2.048) | 0.608", "1.84 | 14.76 | (2.873) | 1.398", "2.14 | 17.18 | – | 2.505"]}, "host_crystal": {"primitive_cell_Å": ["3.2354 0.0000 0.0000", "-1.6177 2.8020 0.0000", "0.0000 0.0000 5.2115"], "supercell_matrix": [[2, 4, -1], [1, -3, -1], [-4, -3, -1]], "nearest_image_Å": 12.4, "means_over_directions_in_r²SCAN": {"optical_permittivity": 4.36, "static_permittivity": 9.08, "mean_longitudinal_optical_phonon_meV": 70}, "masses_of_one_band_and_valley_in_HSE06": {"electron": {"density_of_states": 0.25, "harmonic_mean": 0.25}, "hole": {"density_of_states": 1.7, "harmonic_mean": 0.7}}}, "notes_on_the_results": {"notes_with_values_in_HSE06_unless_they_name_another_method": ["This In_Zn–v_O(+3) lies 0.42 eV above the lowest that was found at that charge, and so is metastable. The level between the two charges' lowest states is at 0.90 eV from the valence band's edge.", "In_Zn–v_O(+2) is never the lowest charge (a negative U), by at least 0.19 eV: +3 and +1 are equal at 0.71 eV from the valence band's edge.", "In the search for starts this pair at +3 and +2 lay above its separated parts at every Fermi level, so there it isn't bound, and would last only while they can't move.", "In HSE06, DD-r²SCAN and HISS an atom moves by over 0.6 Å, so one straight vibration describes the change only roughly.", "In r²SCAN the level lies outside the gap, so one of the two charges would give up its carrier to a band."]}, "run_times": ["HSE06 relaxation and search for lower electronic states in our DFT code, 4 runs (139 atoms): 19 to 24 s each on one H100.", "HSE06 in our DFT code: both charges' relaxations, the points of both curves, and the searches for lower electronic states (139 atoms): 155 s on one H100.", "HSE06 relaxation of the perfect supercell, and band edges in the primitive cell, in our DFT code (140 atoms): 13 s on one H200.", "HSE06 electron–phonon couplings with the band edges in our DFT code (139 atoms): 98 s on one H100.", "DD-r²SCAN in our DFT code: both charges' relaxations, the points of both curves, and the searches for lower electronic states (139 atoms): 208 s on one H100.", "DD-r²SCAN relaxation of the perfect supercell, and band edges in the primitive cell, in our DFT code (140 atoms): 17 s on one H200.", "HISS in our DFT code: both charges' relaxations, the points of both curves, and the searches for lower electronic states (139 atoms): 201 s on one H100.", "HISS relaxation of the perfect supercell, and band edges in the primitive cell, in our DFT code (140 atoms): 26 s on one H200.", "r²SCAN in our DFT code: both charges' relaxations, the points of both curves, and the searches for lower electronic states (139 atoms): 798 s on 32 vCPUs (AMD EPYC 9755).", "r²SCAN relaxation of the perfect supercell, and band edges in the primitive cell, in our DFT code (140 atoms): 12 s on 32 vCPUs (AMD EPYC)."]}